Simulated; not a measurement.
{"material": "amorphous Al₀.₉Ca₀.₁O₁.₄₅ on GaN", "family": "amorphous insulators on GaN and silicon carbide", "design": {"channel": "GaN", "host": "Al", "guest": "Ca", "share": 0.1, "nitrogen": 0}, "what": "one periodic stack of amorphous Al₀.₉Ca₀.₁O₁.₄₅ and GaN(0001), with two interfaces", "formula": "Al46Ca5Ga120H18N120O83", "method": "Quenched from the melt with the learned potential PET-MAD, and partly relaxed in r²SCAN with the channel's inner planes held. The barriers use this stack's line-up, HSE06 edges for the channel, and dielectric-dependent PBE0 edges for the vibrating glass. The channel is two mirrored halves, whose backs are capped with hydrogen and face each other across a gap.", "check_against_measurements": {"summary": "Barriers for holes were compared with 18 photoemission values from three groups, mostly of simple oxides on GaN. A change of insulator within one group's values was 0.63 eV off, against 1.03 eV for predicting no change, but among the metal oxides alone it was hardly better than predicting no change. Barriers for electrons failed the same check (1.6 eV off, no better than no change), and oxynitrides, the interface's own dipole and the other properties are unchecked.", "properties": {"barrier for holes": {"bar": "missed, with an error in a change of 0.63 eV, where 0.5 was allowed and predicting no change gives 1.03", "least_change_taken_as_resolved": "0.65 eV"}}, "failed": {"barrier for electrons": "an error in a change of 1.63 eV, against a bar of 0.50 and 1.60 for predicting no change"}}, "known_limit": "Against 12 measured cases on GaN and SiC, ten of this method's conduction edges were within about 0.8 eV, as often high as low. MgO's was about 3 eV too low, and that of an oxide of Al and Ti 1.5 eV too high. So a change in the barrier for electrons between insulators was no better than predicting none.", "caveats": ["By our own rule, a cell is partly crystallised if its cations' strongest Bragg peak is over half a perfect crystal's. Glassy ones have 0.15 to 0.4 of it, and some lie between.", "The hybrid's gaps of these glasses can miss those of real films by about 2 eV either way. Silica's is 9.9 eV against a measured 8.9 (Afanas'ev and Stesmans, 2000), and MgO's barriers on GaN are 2.3 eV for holes and 0.1 for electrons, against a measured 1.2 and 2.8 (Supardan and colleagues, 2019)."], "against_photoemission": "This very pair wasn't compared. In the check's Al₂O₃ on GaN, the insulator's conduction edge over the channel's valence edge is 0.13 eV above the median of 3 series of measurements (whose values span 0.8 eV), and the barrier for holes is within 0.1 eV of the median of 2 series of measurements (whose values span 0.8 eV). This design may miss by another amount.", "quench_ps": 13.8, "partly_crystallised": false, "strongest_bragg_peak_of_the_cations": 0.165, "barriers_ev": {"electrons": 1.96, "holes": 1.966}, "r2scan_gap_at_one_k_point_ev": 2.284, "largest_force_left_ev_angstrom": 0.04, "structure_from_learned_potential": {"lattice_angstrom": [[9.567, 5.524, 0.0], [-9.567, 5.524, 0.0], [0.0, 0.0, 45.725]], "sites_fractional": [["Ga", 0.0031, 0.5023, 0.6135], ["Ga", 0.1659, 0.8382, 0.6162], ["Ga", 0.0003, 0.001, 0.6138], ["Ga", 0.1636, 0.3283, 0.6139], ["Ga", 0.3246, 0.658, 0.6166], ["Ga", 0.3367, 0.1692, 0.613], ["Ga", 0.4953, 0.495, 0.6116], ["Ga", 0.6708, 0.8293, 0.6148], ["Ga", 0.4964, 0.9923, 0.6136], ["Ga", 0.6655, 0.3247, 0.6118], ["Ga", 0.828, 0.659, 0.6134], ["Ga", 0.8329, 0.1624, 0.6108], ["N", 0.1658, 0.6719, 0.6003], ["N", 0.3328, 0.999, 0.5998], ["N", 0.1666, 0.1658, 0.5989], ["N", 0.3275, 0.4954, 0.5998], ["N", 0.4975, 0.8233, 0.6016], ["N", 0.5031, 0.3318, 0.5989], ["N", 0.6648, 0.6607, 0.5986], ["N", 0.8337, 0.9959, 0.5989], ["N", 0.6637, 0.1584, 0.5983], ["N", 0.8329, 0.4957, 0.5996], ["N", 0.9954, 0.8295, 0.6013], ["N", 0.9996, 0.3335, 0.5995], ["Ga", 0.1672, 0.6683, 0.5576], ["Ga", 0.3331, 0.9995, 0.5572], ["Ga", 0.1666, 0.1669, 0.5567], ["Ga", 0.332, 0.4999, 0.5571], ["Ga", 0.4996, 0.8312, 0.558], ["Ga", 0.5002, 0.333, 0.5564], ["Ga", 0.6668, 0.6663, 0.5566], ["Ga", 0.8333, 0.9986, 0.5566], ["Ga", 0.6658, 0.1652, 0.5562], ["Ga", 0.8336, 0.4997, 0.5568], ["Ga", 0.9999, 0.8329, 0.5576], ["Ga", 0.0005, 0.3339, 0.5567], ["N", 0.0, 0.5, 0.5428], ["N", 0.1667, 0.8333, 0.5428], ["N", 0.0, 0.0, 0.5428], ["N", 0.1667, 0.3333, 0.5428], ["N", 0.3333, 0.6667, 0.5428], ["N", 0.3333, 0.1667, 0.5428], ["N", 0.5, 0.5, 0.5428], ["N", 0.6667, 0.8333, 0.5428], ["N", 0.5, 0.0, 0.5428], ["N", 0.6667, 0.3333, 0.5428], ["N", 0.8333, 0.6667, 0.5428], ["N", 0.8333, 0.1667, 0.5428], ["Ga", 0.0, 0.5, 0.5], ["Ga", 0.1667, 0.8333, 0.5], ["Ga", 0.0, 0.0, 0.5], ["Ga", 0.1667, 0.3333, 0.5], ["Ga", 0.3333, 0.6667, 0.5], ["Ga", 0.3333, 0.1667, 0.5], ["Ga", 0.5, 0.5, 0.5], ["Ga", 0.6667, 0.8333, 0.5], ["Ga", 0.5, 0.0, 0.5], ["Ga", 0.6667, 0.3333, 0.5], ["Ga", 0.8333, 0.6667, 0.5], ["Ga", 0.8333, 0.1667, 0.5], ["N", 0.1667, 0.6667, 0.486], ["N", 0.3333, 1.0, 0.486], ["N", 0.1667, 0.1667, 0.486], ["N", 0.3333, 0.5, 0.486], ["N", 0.5, 0.8333, 0.486], ["N", 0.5, 0.3333, 0.486], ["N", 0.6667, 0.6667, 0.486], ["N", 0.8333, 1.0, 0.486], ["N", 0.6667, 0.1667, 0.486], ["N", 0.8333, 0.5, 0.486], ["N", 0.0, 0.8333, 0.486], ["N", 1.0, 0.3333, 0.486], ["Ga", 0.1667, 0.6667, 0.4432], ["Ga", 0.3333, 1.0, 0.4432], ["Ga", 0.1667, 0.1667, 0.4432], ["Ga", 0.3333, 0.5, 0.4432], ["Ga", 0.5, 0.8333, 0.4432], ["Ga", 0.5, 0.3333, 0.4432], ["Ga", 0.6667, 0.6667, 0.4432], ["Ga", 0.8333, 1.0, 0.4432], ["Ga", 0.6667, 0.1667, 0.4432], ["Ga", 0.8333, 0.5, 0.4432], ["Ga", 0.0, 0.8333, 0.4432], ["Ga", 1.0, 0.3333, 0.4432], ["N", 0.0, 0.5, 0.4292], ["N", 0.1667, 0.8333, 0.4292], ["N", 0.0, 0.0, 0.4292], ["N", 0.1667, 0.3333, 0.4292], ["N", 0.3333, 0.6667, 0.4292], ["N", 0.3333, 0.1667, 0.4292], ["N", 0.5, 0.5, 0.4292], ["N", 0.6667, 0.8333, 0.4292], ["N", 0.5, 0.0, 0.4292], ["N", 0.6667, 0.3333, 0.4292], ["N", 0.8333, 0.6667, 0.4292], ["N", 0.8333, 0.1667, 0.4292], ["Ga", 0.0, 0.5, 0.3864], ["Ga", 0.1667, 0.8333, 0.3864], ["Ga", 0.0, 0.0, 0.3864], ["Ga", 0.1667, 0.3333, 0.3864], ["Ga", 0.3333, 0.6667, 0.3864], ["Ga", 0.3333, 0.1667, 0.3864], ["Ga", 0.5, 0.5, 0.3864], ["Ga", 0.6667, 0.8333, 0.3864], ["Ga", 0.5, 0.0, 0.3864], ["Ga", 0.6667, 0.3333, 0.3864], ["Ga", 0.8333, 0.6667, 0.3864], ["Ga", 0.8333, 0.1667, 0.3864], ["N", 0.1667, 0.6667, 0.3724], ["N", 0.3333, 1.0, 0.3724], ["N", 0.1667, 0.1667, 0.3724], ["N", 0.3333, 0.5, 0.3724], ["N", 0.5, 0.8333, 0.3724], ["N", 0.5, 0.3333, 0.3724], ["N", 0.6667, 0.6667, 0.3724], ["N", 0.8333, 1.0, 0.3724], ["N", 0.6667, 0.1667, 0.3724], ["N", 0.8333, 0.5, 0.3724], ["N", 0.0, 0.8333, 0.3724], ["N", 1.0, 0.3333, 0.3724], ["H", 0.3333, 1.0, 0.3501], ["H", 0.1667, 0.1667, 0.3501], ["H", 0.3333, 0.5, 0.3501], ["H", 0.5, 0.8333, 0.3501], ["H", 0.6667, 0.6667, 0.3501], ["H", 0.6667, 0.1667, 0.3501], ["H", 0.8333, 0.5, 0.3501], ["H", 0.0, 0.8333, 0.3501], ["H", 1.0, 0.3333, 0.3501], ["Ga", 0.0104, 0.5019, 0.0026], ["Ga", 0.1713, 0.8345, 0.0025], ["Ga", 0.007, 0.9999, 0.9994], ["Ga", 0.165, 0.3246, 0.9977], ["Ga", 0.342, 0.6722, 0.0019], ["Ga", 0.3398, 0.1724, 0.0002], ["Ga", 0.5061, 0.4992, 0.9992], ["Ga", 0.6695, 0.8323, 0.9982], ["Ga", 0.5087, 0.0024, 0.0004], ["Ga", 0.6716, 0.34, 0.0011], ["Ga", 0.8382, 0.6697, 0.002], ["Ga", 0.8357, 0.1734, 0.9992], ["N", 0.1741, 0.6699, 0.0159], ["N", 0.3399, 0.0029, 0.0131], ["N", 0.1684, 0.1652, 0.0144], ["N", 0.3336, 0.4968, 0.0113], ["N", 0.5088, 0.8369, 0.015], ["N", 0.506, 0.3368, 0.0153], ["N", 0.6712, 0.6697, 0.0144], ["N", 0.8372, 0.0029, 0.0108], ["N", 0.6706, 0.1721, 0.0146], ["N", 0.8421, 0.5035, 0.0142], ["N", 0.0044, 0.8357, 0.0151], ["N", 0.0046, 0.3321, 0.0146], ["Ga", 0.1677, 0.667, 0.0578], ["Ga", 0.3349, 0.0012, 0.0565], ["Ga", 0.1667, 0.1667, 0.0566], ["Ga", 0.3329, 0.4985, 0.0557], ["Ga", 0.5017, 0.8342, 0.0571], ["Ga", 0.5008, 0.334, 0.0572], ["Ga", 0.6667, 0.6673, 0.0567], ["Ga", 0.8336, 0.0003, 0.0555], ["Ga", 0.6674, 0.1676, 0.0569], ["Ga", 0.8342, 0.5002, 0.0571], ["Ga", 0.0004, 0.8341, 0.0574], ["Ga", 0.0008, 0.3324, 0.0569], ["N", 0.0, 0.5, 0.0708], ["N", 0.1667, 0.8333, 0.0708], ["N", 0.0, 0.0, 0.0708], ["N", 0.1667, 0.3333, 0.0708], ["N", 0.3333, 0.6667, 0.0708], ["N", 0.3333, 0.1667, 0.0708], ["N", 0.5, 0.5, 0.0708], ["N", 0.6667, 0.8333, 0.0708], ["N", 0.5, 0.0, 0.0708], ["N", 0.6667, 0.3333, 0.0708], ["N", 0.8333, 0.6667, 0.0708], ["N", 0.8333, 0.1667, 0.0708], ["Ga", 0.0, 0.5, 0.1136], ["Ga", 0.1667, 0.8333, 0.1136], ["Ga", 0.0, 0.0, 0.1136], ["Ga", 0.1667, 0.3333, 0.1136], ["Ga", 0.3333, 0.6667, 0.1136], ["Ga", 0.3333, 0.1667, 0.1136], ["Ga", 0.5, 0.5, 0.1136], ["Ga", 0.6667, 0.8333, 0.1136], ["Ga", 0.5, 0.0, 0.1136], ["Ga", 0.6667, 0.3333, 0.1136], ["Ga", 0.8333, 0.6667, 0.1136], ["Ga", 0.8333, 0.1667, 0.1136], ["N", 0.1667, 0.6667, 0.1276], ["N", 0.3333, 1.0, 0.1276], ["N", 0.1667, 0.1667, 0.1276], ["N", 0.3333, 0.5, 0.1276], ["N", 0.5, 0.8333, 0.1276], ["N", 0.5, 0.3333, 0.1276], ["N", 0.6667, 0.6667, 0.1276], ["N", 0.8333, 1.0, 0.1276], ["N", 0.6667, 0.1667, 0.1276], ["N", 0.8333, 0.5, 0.1276], ["N", 0.0, 0.8333, 0.1276], ["N", 1.0, 0.3333, 0.1276], ["Ga", 0.1667, 0.6667, 0.1704], ["Ga", 0.3333, 1.0, 0.1704], ["Ga", 0.1667, 0.1667, 0.1704], ["Ga", 0.3333, 0.5, 0.1704], ["Ga", 0.5, 0.8333, 0.1704], ["Ga", 0.5, 0.3333, 0.1704], ["Ga", 0.6667, 0.6667, 0.1704], ["Ga", 0.8333, 1.0, 0.1704], ["Ga", 0.6667, 0.1667, 0.1704], ["Ga", 0.8333, 0.5, 0.1704], ["Ga", 0.0, 0.8333, 0.1704], ["Ga", 1.0, 0.3333, 0.1704], ["N", 0.0, 0.5, 0.1844], ["N", 0.1667, 0.8333, 0.1844], ["N", 0.0, 0.0, 0.1844], ["N", 0.1667, 0.3333, 0.1844], ["N", 0.3333, 0.6667, 0.1844], ["N", 0.3333, 0.1667, 0.1844], ["N", 0.5, 0.5, 0.1844], ["N", 0.6667, 0.8333, 0.1844], ["N", 0.5, 0.0, 0.1844], ["N", 0.6667, 0.3333, 0.1844], ["N", 0.8333, 0.6667, 0.1844], ["N", 0.8333, 0.1667, 0.1844], ["Ga", 0.0, 0.5, 0.2272], ["Ga", 0.1667, 0.8333, 0.2272], ["Ga", 0.0, 0.0, 0.2272], ["Ga", 0.1667, 0.3333, 0.2272], ["Ga", 0.3333, 0.6667, 0.2272], ["Ga", 0.3333, 0.1667, 0.2272], ["Ga", 0.5, 0.5, 0.2272], ["Ga", 0.6667, 0.8333, 0.2272], ["Ga", 0.5, 0.0, 0.2272], ["Ga", 0.6667, 0.3333, 0.2272], ["Ga", 0.8333, 0.6667, 0.2272], ["Ga", 0.8333, 0.1667, 0.2272], ["N", 0.1667, 0.6667, 0.2412], ["N", 0.3333, 1.0, 0.2412], ["N", 0.1667, 0.1667, 0.2412], ["N", 0.3333, 0.5, 0.2412], ["N", 0.5, 0.8333, 0.2412], ["N", 0.5, 0.3333, 0.2412], ["N", 0.6667, 0.6667, 0.2412], ["N", 0.8333, 1.0, 0.2412], ["N", 0.6667, 0.1667, 0.2412], ["N", 0.8333, 0.5, 0.2412], ["N", 0.0, 0.8333, 0.2412], ["N", 1.0, 0.3333, 0.2412], ["H", 0.3333, 1.0, 0.2635], ["H", 0.1667, 0.1667, 0.2635], ["H", 0.3333, 0.5, 0.2635], ["H", 0.5, 0.8333, 0.2635], ["H", 0.6667, 0.6667, 0.2635], ["H", 0.6667, 0.1667, 0.2635], ["H", 0.8333, 0.5, 0.2635], ["H", 0.0, 0.8333, 0.2635], ["H", 1.0, 0.3333, 0.2635], ["Ca", 0.3152, 0.8196, 0.6835], ["O", 0.4394, 0.8923, 0.9097], ["Al", 0.2781, 0.317, 0.8839], ["O", 0.1157, 0.2318, 0.865], ["Al", 0.8654, 0.1546, 0.897], ["Al", 0.5176, 0.0689, 0.7944], ["O", 0.8221, 0.1377, 0.6513], ["O", 0.6084, 0.418, 0.7689], ["O", 0.8077, 0.5463, 0.8146], ["Ca", 0.077, 0.9562, 0.8683], ["O", 0.0139, 0.5224, 0.8643], ["O", 0.3333, 0.2125, 0.9629], ["O", 0.3438, 0.2674, 0.8508], ["Al", 0.3789, 0.5313, 0.7843], ["O", 0.7413, 0.307, 0.7524], ["O", 0.7961, 0.6076, 0.6558], ["Al", 0.5256, 0.0637, 0.8981], ["O", 0.2497, 0.4938, 0.7046], ["O", 0.6288, 0.64, 0.855], ["Al", 0.3916, 0.1564, 0.7193], ["O", 0.624, 0.3797, 0.8623], ["Al", 0.7588, 0.5192, 0.9399], ["O", 0.5163, 0.329, 0.7132], ["Al", 0.4346, 0.2863, 0.7802], ["O", 0.2078, 0.8711, 0.8432], ["Al", 0.8896, 0.0416, 0.7378], ["O", 0.6919, 0.597, 0.9137], ["O", 0.0144, 0.0267, 0.7603], ["Al", 0.4863, 0.2361, 0.8461], ["O", 0.4788, 0.6573, 0.8097], ["O", 0.8366, 0.2322, 0.9602], ["O", 0.5624, 0.0172, 0.9613], ["Ca", 0.3483, 0.366, 0.6851], ["O", 0.3527, 0.7293, 0.9628], ["O", 0.6446, 0.9126, 0.8387], ["O", 0.7016, 0.1292, 0.9095], ["O", 0.8853, 0.505, 0.9204], ["O", 0.8234, 0.8251, 0.8081], ["O", 0.5474, 0.5121, 0.9607], ["O", 0.9761, 0.3222, 0.6937], ["O", 0.2692, 0.6254, 0.655], ["O", 0.4959, 0.503, 0.6516], ["O", 0.5129, 0.0003, 0.6536], ["Al", 0.3769, 0.8936, 0.8479], ["Al", 0.0769, 0.1239, 0.9346], ["O", 0.6356, 0.8056, 0.9576], ["O", 0.0303, 0.0349, 0.6543], ["Al", 0.0917, 0.4787, 0.7994], ["O", 0.049, 0.847, 0.7214], ["O", 0.5841, 0.0266, 0.7632], ["Al", 0.0689, 0.3722, 0.8664], ["O", 0.1001, 0.2708, 0.9579], ["Al", 0.5058, 0.8464, 0.9408], ["Al", 0.1878, 0.6775, 0.9483], ["Al", 0.5876, 0.7408, 0.7246], ["O", 0.1013, 0.0788, 0.8191], ["Al", 0.666, 0.1919, 0.944], ["Al", 0.5871, 0.646, 0.9362], ["O", 0.1437, 0.7985, 0.9623], ["Al", 0.6708, 0.1391, 0.6654], ["O", 0.1323, 0.3904, 0.826], ["Al", 0.3976, 0.249, 0.9282], ["O", 0.4751, 0.0715, 0.8615], ["O", 0.1426, 0.8597, 0.7724], ["O", 0.7153, 0.8044, 0.6522], ["O", 0.8042, 0.4292, 0.7045], ["Al", 0.8274, 0.4676, 0.6674], ["Al", 0.0005, 0.3504, 0.9437], ["Al", 0.9549, 0.9954, 0.7975], ["Al", 0.2743, 0.5938, 0.7357], ["O", 0.9937, 0.5041, 0.6547], ["O", 0.4658, 0.1898, 0.8075], ["Al", 0.9634, 0.598, 0.8364], ["O", 0.4101, 0.0133, 0.7145], ["O", 0.8691, 0.1962, 0.8597], ["Al", 0.8395, 0.2873, 0.7192], ["Al", 0.1304, 0.4689, 0.6743], ["O", 0.8846, 0.1937, 0.7465], ["Al", 0.6789, 0.4132, 0.732], ["O", 0.1007, 0.6409, 0.8095], ["O", 0.4934, 0.8225, 0.7131], ["O", 0.3366, 0.3591, 0.7948], ["O", 0.9117, 0.3863, 0.7927], ["O", 0.1801, 0.6811, 0.7302], ["Ca", 0.8961, 0.8456, 0.6884], ["Al", 0.5514, 0.9956, 0.725], ["Al", 0.7671, 0.0878, 0.8322], ["O", 0.8521, 0.0823, 0.7988], ["Al", 0.19, 0.0446, 0.6678], ["O", 0.7326, 0.8805, 0.7425], ["O", 0.8824, 0.5851, 0.7533], ["Al", 0.0519, 0.7183, 0.7436], ["O", 0.4441, 0.3948, 0.903], ["O", 0.8548, 0.6773, 0.9613], ["O", 0.0728, 0.5099, 0.9635], ["O", 0.5091, 0.1802, 0.9215], ["O", 0.1829, 0.6492, 0.9107], ["O", 0.3924, 0.7464, 0.8598], ["Al", 0.8021, 0.2076, 0.7785], ["Al", 0.5357, 0.7319, 0.8441], ["Al", 0.1978, 0.2589, 0.8283], ["O", 0.1715, 0.8825, 0.6563], ["O", 0.683, 0.1587, 0.8108], ["O", 0.9305, 0.0541, 0.9117], ["O", 0.0368, 0.7921, 0.9078], ["O", 0.0316, 0.9772, 0.9587], ["O", 0.223, 0.1066, 0.7051], ["Al", 0.648, 0.6348, 0.6655], ["O", 0.2238, 0.1699, 0.9109], ["Al", 0.2023, 0.827, 0.8052], ["O", 0.2176, 0.5174, 0.7721], ["Al", 0.0099, 0.8162, 0.9443], ["Ca", 0.6342, 0.855, 0.7866], ["Al", 0.9738, 0.1742, 0.673], ["Al", 0.1465, 0.9952, 0.7453], ["Al", 0.7826, 0.6832, 0.8311], ["O", 0.9334, 0.0551, 0.7017], ["O", 0.3926, 0.9021, 0.8078], ["O", 0.3317, 0.1891, 0.6525], ["O", 0.1349, 0.3207, 0.6552], ["Al", 0.798, 0.461, 0.781], ["O", 0.654, 0.6564, 0.7032], ["O", 0.6821, 0.3534, 0.9601], ["Al", 0.6008, 0.5006, 0.8818], ["O", 0.4533, 0.6246, 0.7502], ["O", 0.9261, 0.7191, 0.854], ["O", 0.2581, 0.4752, 0.8817], ["Al", 0.0136, 0.6214, 0.8969], ["O", 0.9989, 0.3285, 0.9061], ["O", 0.4765, 0.6857, 0.9159], ["O", 0.6965, 0.3061, 0.6519], ["O", 0.689, 0.1328, 0.7038], ["Al", 0.3309, 0.6511, 0.8937], ["O", 0.3284, 0.1433, 0.7561]]}, "structure_after_r2scan": {"lattice_angstrom": [[9.567, 5.524, 0.0], [-9.567, 5.524, 0.0], [0.0, 0.0, 45.725]], "sites_fractional": [["Ga", 0.0012, 0.503, 0.6135], ["Ga", 0.1648, 0.8387, 0.6161], ["Ga", 0.9983, 0.0006, 0.6141], ["Ga", 0.1611, 0.3279, 0.6141], ["Ga", 0.3228, 0.658, 0.6164], ["Ga", 0.3346, 0.1692, 0.6131], ["Ga", 0.4936, 0.4951, 0.6116], ["Ga", 0.6687, 0.8295, 0.6146], ["Ga", 0.4951, 0.9929, 0.6134], ["Ga", 0.6643, 0.3254, 0.6117], ["Ga", 0.8261, 0.6594, 0.6134], ["Ga", 0.8312, 0.1626, 0.6109], ["N", 0.1643, 0.6721, 0.6002], ["N", 0.3316, 0.9997, 0.5997], ["N", 0.1645, 0.1656, 0.599], ["N", 0.3255, 0.4949, 0.5998], ["N", 0.496, 0.8238, 0.6015], ["N", 0.5015, 0.3319, 0.599], ["N", 0.6633, 0.661, 0.5986], ["N", 0.8323, 0.9962, 0.599], ["N", 0.6627, 0.1593, 0.5982], ["N", 0.8313, 0.4965, 0.5995], ["N", 0.9938, 0.8296, 0.6013], ["N", 0.9979, 0.3339, 0.5996], ["Ga", 0.167, 0.6684, 0.5576], ["Ga", 0.3329, 0.9997, 0.5572], ["Ga", 0.1663, 0.1669, 0.5568], ["Ga", 0.3317, 0.4997, 0.5572], ["Ga", 0.4993, 0.8312, 0.558], ["Ga", 0.5, 0.333, 0.5565], ["Ga", 0.6667, 0.6663, 0.5566], ["Ga", 0.8333, 0.9987, 0.5567], ["Ga", 0.6658, 0.1653, 0.5561], ["Ga", 0.8335, 0.5, 0.5568], ["Ga", 0.9996, 0.8329, 0.5577], ["Ga", 0.0004, 0.334, 0.5568], ["N", 0.0, 0.5, 0.5428], ["N", 0.1667, 0.8333, 0.5428], ["N", 0.0, 0.0, 0.5428], ["N", 0.1667, 0.3333, 0.5428], ["N", 0.3333, 0.6667, 0.5428], ["N", 0.3333, 0.1667, 0.5428], ["N", 0.5, 0.5, 0.5428], ["N", 0.6667, 0.8333, 0.5428], ["N", 0.5, 0.0, 0.5428], ["N", 0.6667, 0.3333, 0.5428], ["N", 0.8333, 0.6667, 0.5428], ["N", 0.8333, 0.1667, 0.5428], ["Ga", 0.0, 0.5, 0.5], ["Ga", 0.1667, 0.8333, 0.5], ["Ga", 0.0, 0.0, 0.5], ["Ga", 0.1667, 0.3333, 0.5], ["Ga", 0.3333, 0.6667, 0.5], ["Ga", 0.3333, 0.1667, 0.5], ["Ga", 0.5, 0.5, 0.5], ["Ga", 0.6667, 0.8333, 0.5], ["Ga", 0.5, 0.0, 0.5], ["Ga", 0.6667, 0.3333, 0.5], ["Ga", 0.8333, 0.6667, 0.5], ["Ga", 0.8333, 0.1667, 0.5], ["N", 0.1667, 0.6667, 0.486], ["N", 0.3333, 1.0, 0.486], ["N", 0.1667, 0.1667, 0.486], ["N", 0.3333, 0.5, 0.486], ["N", 0.5, 0.8333, 0.486], ["N", 0.5, 0.3333, 0.486], ["N", 0.6667, 0.6667, 0.486], ["N", 0.8333, 1.0, 0.486], ["N", 0.6667, 0.1667, 0.486], ["N", 0.8333, 0.5, 0.486], ["N", 0.0, 0.8333, 0.486], ["N", 1.0, 0.3333, 0.486], ["Ga", 0.1667, 0.6667, 0.4432], ["Ga", 0.3333, 1.0, 0.4432], ["Ga", 0.1667, 0.1667, 0.4432], ["Ga", 0.3333, 0.5, 0.4432], ["Ga", 0.5, 0.8333, 0.4432], ["Ga", 0.5, 0.3333, 0.4432], ["Ga", 0.6667, 0.6667, 0.4432], ["Ga", 0.8333, 1.0, 0.4432], ["Ga", 0.6667, 0.1667, 0.4432], ["Ga", 0.8333, 0.5, 0.4432], ["Ga", 0.0, 0.8333, 0.4432], ["Ga", 1.0, 0.3333, 0.4432], ["N", 0.0, 0.5, 0.4292], ["N", 0.1667, 0.8333, 0.4292], ["N", 0.0, 0.0, 0.4292], ["N", 0.1667, 0.3333, 0.4292], ["N", 0.3333, 0.6667, 0.4292], ["N", 0.3333, 0.1667, 0.4292], ["N", 0.5, 0.5, 0.4292], ["N", 0.6667, 0.8333, 0.4292], ["N", 0.5, 0.0, 0.4292], ["N", 0.6667, 0.3333, 0.4292], ["N", 0.8333, 0.6667, 0.4292], ["N", 0.8333, 0.1667, 0.4292], ["Ga", 0.0, 0.5, 0.3864], ["Ga", 0.1667, 0.8333, 0.3864], ["Ga", 0.0, 0.0, 0.3864], ["Ga", 0.1667, 0.3333, 0.3864], ["Ga", 0.3333, 0.6667, 0.3864], ["Ga", 0.3333, 0.1667, 0.3864], ["Ga", 0.5, 0.5, 0.3864], ["Ga", 0.6667, 0.8333, 0.3864], ["Ga", 0.5, 0.0, 0.3864], ["Ga", 0.6667, 0.3333, 0.3864], ["Ga", 0.8333, 0.6667, 0.3864], ["Ga", 0.8333, 0.1667, 0.3864], ["N", 0.1667, 0.6667, 0.3724], ["N", 0.3333, 1.0, 0.3724], ["N", 0.1667, 0.1667, 0.3724], ["N", 0.3333, 0.5, 0.3724], ["N", 0.5, 0.8333, 0.3724], ["N", 0.5, 0.3333, 0.3724], ["N", 0.6667, 0.6667, 0.3724], ["N", 0.8333, 1.0, 0.3724], ["N", 0.6667, 0.1667, 0.3724], ["N", 0.8333, 0.5, 0.3724], ["N", 0.0, 0.8333, 0.3724], ["N", 1.0, 0.3333, 0.3724], ["H", 0.3333, 1.0, 0.3501], ["H", 0.1667, 0.1667, 0.3501], ["H", 0.3333, 0.5, 0.3501], ["H", 0.5, 0.8333, 0.3501], ["H", 0.6667, 0.6667, 0.3501], ["H", 0.6667, 0.1667, 0.3501], ["H", 0.8333, 0.5, 0.3501], ["H", 0.0, 0.8333, 0.3501], ["H", 1.0, 0.3333, 0.3501], ["Ga", 0.008, 0.5025, 0.0025], ["Ga", 0.1689, 0.8353, 0.0023], ["Ga", 0.0049, 0.0008, 0.9994], ["Ga", 0.1633, 0.3249, 0.9973], ["Ga", 0.3391, 0.673, 0.0015], ["Ga", 0.3378, 0.1747, 1.0], ["Ga", 0.5058, 0.4998, 0.9985], ["Ga", 0.6664, 0.8327, 0.9979], ["Ga", 0.5064, 0.0033, 0.0004], ["Ga", 0.67, 0.3403, 0.001], ["Ga", 0.8363, 0.6712, 0.0018], ["Ga", 0.8335, 0.1741, 0.999], ["N", 0.1719, 0.6706, 0.0158], ["N", 0.3377, 0.0044, 0.0128], ["N", 0.1661, 0.1659, 0.0144], ["N", 0.333, 0.498, 0.0108], ["N", 0.5061, 0.8373, 0.0149], ["N", 0.505, 0.3381, 0.0152], ["N", 0.6693, 0.6709, 0.0143], ["N", 0.835, 0.0034, 0.0108], ["N", 0.6691, 0.1726, 0.0147], ["N", 0.8404, 0.5048, 0.0141], ["N", 0.0027, 0.8368, 0.0151], ["N", 0.0033, 0.3331, 0.0144], ["Ga", 0.1674, 0.6672, 0.0577], ["Ga", 0.3346, 0.0014, 0.0563], ["Ga", 0.1663, 0.1668, 0.0566], ["Ga", 0.3329, 0.4986, 0.0555], ["Ga", 0.5015, 0.8342, 0.057], ["Ga", 0.5007, 0.3342, 0.0571], ["Ga", 0.6664, 0.6674, 0.0566], ["Ga", 0.8332, 0.0002, 0.0554], ["Ga", 0.6672, 0.1677, 0.0569], ["Ga", 0.834, 0.5004, 0.057], ["Ga", 0.0001, 0.8341, 0.0573], ["Ga", 0.0007, 0.3325, 0.0567], ["N", 0.0, 0.5, 0.0708], ["N", 0.1667, 0.8333, 0.0708], ["N", 0.0, 0.0, 0.0708], ["N", 0.1667, 0.3333, 0.0708], ["N", 0.3333, 0.6667, 0.0708], ["N", 0.3333, 0.1667, 0.0708], ["N", 0.5, 0.5, 0.0708], ["N", 0.6667, 0.8333, 0.0708], ["N", 0.5, 0.0, 0.0708], ["N", 0.6667, 0.3333, 0.0708], ["N", 0.8333, 0.6667, 0.0708], ["N", 0.8333, 0.1667, 0.0708], ["Ga", 0.0, 0.5, 0.1136], ["Ga", 0.1667, 0.8333, 0.1136], ["Ga", 0.0, 0.0, 0.1136], ["Ga", 0.1667, 0.3333, 0.1136], ["Ga", 0.3333, 0.6667, 0.1136], ["Ga", 0.3333, 0.1667, 0.1136], ["Ga", 0.5, 0.5, 0.1136], ["Ga", 0.6667, 0.8333, 0.1136], ["Ga", 0.5, 0.0, 0.1136], ["Ga", 0.6667, 0.3333, 0.1136], ["Ga", 0.8333, 0.6667, 0.1136], ["Ga", 0.8333, 0.1667, 0.1136], ["N", 0.1667, 0.6667, 0.1276], ["N", 0.3333, 1.0, 0.1276], ["N", 0.1667, 0.1667, 0.1276], ["N", 0.3333, 0.5, 0.1276], ["N", 0.5, 0.8333, 0.1276], ["N", 0.5, 0.3333, 0.1276], ["N", 0.6667, 0.6667, 0.1276], ["N", 0.8333, 1.0, 0.1276], ["N", 0.6667, 0.1667, 0.1276], ["N", 0.8333, 0.5, 0.1276], ["N", 0.0, 0.8333, 0.1276], ["N", 1.0, 0.3333, 0.1276], ["Ga", 0.1667, 0.6667, 0.1704], ["Ga", 0.3333, 1.0, 0.1704], ["Ga", 0.1667, 0.1667, 0.1704], ["Ga", 0.3333, 0.5, 0.1704], ["Ga", 0.5, 0.8333, 0.1704], ["Ga", 0.5, 0.3333, 0.1704], ["Ga", 0.6667, 0.6667, 0.1704], ["Ga", 0.8333, 1.0, 0.1704], ["Ga", 0.6667, 0.1667, 0.1704], ["Ga", 0.8333, 0.5, 0.1704], ["Ga", 0.0, 0.8333, 0.1704], ["Ga", 1.0, 0.3333, 0.1704], ["N", 0.0, 0.5, 0.1844], ["N", 0.1667, 0.8333, 0.1844], ["N", 0.0, 0.0, 0.1844], ["N", 0.1667, 0.3333, 0.1844], ["N", 0.3333, 0.6667, 0.1844], ["N", 0.3333, 0.1667, 0.1844], ["N", 0.5, 0.5, 0.1844], ["N", 0.6667, 0.8333, 0.1844], ["N", 0.5, 0.0, 0.1844], ["N", 0.6667, 0.3333, 0.1844], ["N", 0.8333, 0.6667, 0.1844], ["N", 0.8333, 0.1667, 0.1844], ["Ga", 0.0, 0.5, 0.2272], ["Ga", 0.1667, 0.8333, 0.2272], ["Ga", 0.0, 0.0, 0.2272], ["Ga", 0.1667, 0.3333, 0.2272], ["Ga", 0.3333, 0.6667, 0.2272], ["Ga", 0.3333, 0.1667, 0.2272], ["Ga", 0.5, 0.5, 0.2272], ["Ga", 0.6667, 0.8333, 0.2272], ["Ga", 0.5, 0.0, 0.2272], ["Ga", 0.6667, 0.3333, 0.2272], ["Ga", 0.8333, 0.6667, 0.2272], ["Ga", 0.8333, 0.1667, 0.2272], ["N", 0.1667, 0.6667, 0.2412], ["N", 0.3333, 1.0, 0.2412], ["N", 0.1667, 0.1667, 0.2412], ["N", 0.3333, 0.5, 0.2412], ["N", 0.5, 0.8333, 0.2412], ["N", 0.5, 0.3333, 0.2412], ["N", 0.6667, 0.6667, 0.2412], ["N", 0.8333, 1.0, 0.2412], ["N", 0.6667, 0.1667, 0.2412], ["N", 0.8333, 0.5, 0.2412], ["N", 0.0, 0.8333, 0.2412], ["N", 1.0, 0.3333, 0.2412], ["H", 0.3333, 1.0, 0.2635], ["H", 0.1667, 0.1667, 0.2635], ["H", 0.3333, 0.5, 0.2635], ["H", 0.5, 0.8333, 0.2635], ["H", 0.6667, 0.6667, 0.2635], ["H", 0.6667, 0.1667, 0.2635], ["H", 0.8333, 0.5, 0.2635], ["H", 0.0, 0.8333, 0.2635], ["H", 1.0, 0.3333, 0.2635], ["Ca", 0.3144, 0.8224, 0.6832], ["O", 0.4302, 0.8945, 0.9098], ["Al", 0.268, 0.3187, 0.884], ["O", 0.1054, 0.2329, 0.8654], ["Al", 0.855, 0.1567, 0.8969], ["Al", 0.5082, 0.071, 0.7944], ["O", 0.8184, 0.1396, 0.6513], ["O", 0.5994, 0.4201, 0.7687], ["O", 0.7982, 0.5487, 0.8143], ["Ca", 0.067, 0.9539, 0.8676], ["O", 0.0034, 0.5223, 0.8643], ["O", 0.3325, 0.2278, 0.9636], ["O", 0.3341, 0.2698, 0.8509], ["Al", 0.3697, 0.5338, 0.7842], ["O", 0.7335, 0.3102, 0.7523], ["O", 0.7911, 0.6085, 0.6557], ["Al", 0.5149, 0.0659, 0.8982], ["O", 0.2432, 0.4948, 0.7046], ["O", 0.6186, 0.6416, 0.8547], ["Al", 0.3855, 0.1591, 0.7194], ["O", 0.6142, 0.3817, 0.8622], ["Al", 0.7448, 0.5228, 0.9401], ["O", 0.5099, 0.3316, 0.713], ["Al", 0.4265, 0.2892, 0.7803], ["O", 0.1971, 0.8716, 0.843], ["Al", 0.8831, 0.0459, 0.7381], ["O", 0.6848, 0.6036, 0.9126], ["O", 0.0074, 0.03, 0.7604], ["Al", 0.4762, 0.2382, 0.8461], ["O", 0.4685, 0.6603, 0.8095], ["O", 0.8292, 0.2316, 0.9603], ["O", 0.5547, 0.0187, 0.9612], ["Ca", 0.343, 0.367, 0.6851], ["O", 0.3448, 0.73, 0.9626], ["O", 0.6368, 0.9146, 0.8389], ["O", 0.6918, 0.1327, 0.9093], ["O", 0.872, 0.5096, 0.9203], ["O", 0.8152, 0.8268, 0.8081], ["O", 0.558, 0.5207, 0.9602], ["O", 0.9698, 0.3262, 0.6938], ["O", 0.2658, 0.626, 0.6547], ["O", 0.492, 0.5039, 0.6516], ["O", 0.5104, 0.0026, 0.6532], ["Al", 0.366, 0.8953, 0.8481], ["Al", 0.0657, 0.1239, 0.9344], ["O", 0.6277, 0.8075, 0.9575], ["O", 0.0258, 0.0336, 0.6545], ["Al", 0.0819, 0.4791, 0.7995], ["O", 0.0421, 0.8501, 0.7213], ["O", 0.5757, 0.03, 0.7631], ["Al", 0.0587, 0.3734, 0.8664], ["O", 0.0925, 0.271, 0.9578], ["Al", 0.4971, 0.8483, 0.9406], ["Al", 0.18, 0.6781, 0.9479], ["Al", 0.5808, 0.7444, 0.7246], ["O", 0.0911, 0.0798, 0.8195], ["Al", 0.6585, 0.1939, 0.944], ["Al", 0.5819, 0.6513, 0.9355], ["O", 0.1377, 0.7998, 0.9621], ["Al", 0.6672, 0.1412, 0.6654], ["O", 0.1219, 0.3904, 0.8261], ["Al", 0.3873, 0.2504, 0.9281], ["O", 0.463, 0.0731, 0.8618], ["O", 0.1351, 0.8612, 0.7722], ["O", 0.7095, 0.8047, 0.6522], ["O", 0.7977, 0.4322, 0.7045], ["Al", 0.8236, 0.4698, 0.6675], ["Al", 0.9927, 0.3501, 0.9438], ["Al", 0.9463, 0.9972, 0.7976], ["Al", 0.2613, 0.5906, 0.7359], ["O", 0.9902, 0.5069, 0.6545], ["O", 0.4572, 0.1924, 0.8076], ["Al", 0.9518, 0.5961, 0.8362], ["O", 0.4049, 0.017, 0.714], ["O", 0.86, 0.1985, 0.8596], ["Al", 0.8331, 0.2916, 0.7193], ["Al", 0.1256, 0.4712, 0.6743], ["O", 0.8772, 0.1975, 0.7467], ["Al", 0.6721, 0.4173, 0.7319], ["O", 0.0908, 0.6416, 0.8095], ["O", 0.4944, 0.8312, 0.712], ["O", 0.3283, 0.3619, 0.7947], ["O", 0.902, 0.3885, 0.7928], ["O", 0.1697, 0.6799, 0.7299], ["Ca", 0.8876, 0.8504, 0.6889], ["Al", 0.5466, 0.0007, 0.7248], ["Al", 0.7579, 0.0896, 0.8321], ["O", 0.8429, 0.0836, 0.7986], ["Al", 0.186, 0.0447, 0.668], ["O", 0.7266, 0.8837, 0.7426], ["O", 0.873, 0.5882, 0.753], ["Al", 0.0435, 0.7204, 0.7434], ["O", 0.435, 0.3964, 0.9031], ["O", 0.8499, 0.6819, 0.9612], ["O", 0.0655, 0.5107, 0.9631], ["O", 0.4981, 0.1809, 0.9219], ["O", 0.1728, 0.6502, 0.9105], ["O", 0.3825, 0.7482, 0.8598], ["Al", 0.7929, 0.2105, 0.7785], ["Al", 0.5263, 0.7343, 0.8439], ["Al", 0.187, 0.2597, 0.8286], ["O", 0.1727, 0.8854, 0.6559], ["O", 0.6736, 0.1598, 0.8107], ["O", 0.9174, 0.0552, 0.9124], ["O", 0.0313, 0.796, 0.9076], ["O", 0.0276, 0.9798, 0.9586], ["O", 0.2171, 0.1085, 0.7051], ["Al", 0.6434, 0.6357, 0.6658], ["O", 0.2137, 0.1713, 0.9112], ["Al", 0.193, 0.8274, 0.8051], ["O", 0.2061, 0.5151, 0.7721], ["Al", 0.0044, 0.8183, 0.944], ["Ca", 0.6268, 0.8577, 0.7866], ["Al", 0.9686, 0.1786, 0.6736], ["Al", 0.139, 0.9977, 0.7453], ["Al", 0.7733, 0.6846, 0.831], ["O", 0.9279, 0.0598, 0.7021], ["O", 0.3836, 0.9044, 0.808], ["O", 0.3266, 0.1899, 0.6524], ["O", 0.1287, 0.3215, 0.6552], ["Al", 0.7891, 0.4639, 0.7808], ["O", 0.6468, 0.6585, 0.7034], ["O", 0.6767, 0.3544, 0.9602], ["Al", 0.5912, 0.5028, 0.8814], ["O", 0.443, 0.6296, 0.75], ["O", 0.915, 0.7167, 0.8543], ["O", 0.2484, 0.4765, 0.8818], ["Al", 0.002, 0.6225, 0.8967], ["O", 0.9888, 0.3299, 0.9063], ["O", 0.4666, 0.6868, 0.9159], ["O", 0.6942, 0.3081, 0.6518], ["O", 0.6845, 0.1372, 0.7036], ["Al", 0.3209, 0.6525, 0.8935], ["O", 0.3207, 0.1456, 0.7561]]}, "definitions": "The barrier for holes is the channel's valence edge less the insulator's, and that for electrons is the insulator's conduction edge less the channel's. By our own rule, the glass's valence edge passes over one filled level for every 20 anions, which in oxides usually puts it 0.2 to 0.7 eV under the highest, and with nitrogen can put it further. Its conduction edge passes over up to as many empty levels that are spread over fewer than ten atoms.", "run_times": ["r²SCAN and HSE06 on the channel's crystal (4 atoms): 11 s on 16 vCPUs (Intel Xeon).", "melt, quench and vibrations of the glass with PET-MAD, 6 runs (125 atoms): 3,064 to 3,245 s each on 4 vCPUs (AMD EPYC).", "r²SCAN relaxation of the glass in the DFT code, 6 runs (125 atoms): 121 to 544 s each on 16 vCPUs (AMD EPYC).", "levels of the glass in the DFT code, once with HSE06 and twice with dielectric-dependent PBE0, 6 runs (125 atoms): 179 to 250 s each on 16 vCPUs (AMD EPYC).", "melt and quench of the insulator on the channel with PET-MAD, 10 runs (302 atoms): 828 to 2,886 s each on 16 vCPUs (AMD EPYC, Intel Xeon).", "r²SCAN relaxation of the stack in the DFT code, 10 runs (392 atoms): 295 to 437 s each on 16 vCPUs (AMD EPYC, Intel Xeon)."]}